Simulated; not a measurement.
{"formula": "BaLa2ZnO5", "space_group": "I4/mcm", "property": "point defect", "of": {"defect": "F on O's site", "site": ["O", "4c", 0, 0, 0]}, "method": {"name": "r²SCAN supercell at one k-point, searched from several starting structures in PBEsol, corrected for its size, and set against HSE06's band edges", "program": "VASP 6.6.1, with our DFT code for the band edges and the permittivity, and pydefect 0.10.1 for the correction", "known_error": "Twenty donors' levels were 0.15 eV from measured ones on average, but the seven deeper than 0.1 eV were 0.4 off and the worst 1.4; formation energies were 0.5 eV off for Schottky and Frenkel pairs, nearly all in halides, and a like calculation of neutral oxygen vacancies was 0.8 eV off."}, "notes": ["Charges from +1 to −1 were calculated, in a supercell of 72 atoms whose images lie 9.8 Å apart. There, at one mean-value k-point, away from Γ, VASP relaxed twelve defect structures with PBEsol, and then, with r²SCAN, the best at each charge that the defect held. A relaxation stops, often at its first step in the second functional, once it is predicted to gain under 4 meV more in the first or 8 meV in the second, and that gain is counted. One that runs out of steps may have up to 50 meV left. The size correction (after Kumagai and Oba) uses a static permittivity of 25 to 34 by axis. Of two sites it is on the one that is lowest at a charge of +1, by 0.60 eV in PBEsol. Its other charges were started only there, and on another site its levels may differ.", "The remaining notes are on the crystal's structure and ground state.", "The gap in r²SCAN is typically 20 to 30% too narrow, by our tests."], "caution": "Some of these results are doubtful; see the notes after them.", "structure": {"cell": {"a": 6.905, "c": 11.588}, "sites": [["Ba", "4a", 0, 0, 0.25], ["La", "8h", 0.1747, 0.6747, 0], ["Zn", "4b", 0, 0.5, 0.25], ["O", "4c", 0, 0, 0], ["O", "16l", 0.1452, 0.6452, 0.3661]], "relaxed_in": "r²SCAN", "starting_structure": "a measured one from the Crystallography Open Database"}, "values": {"host_band_gap_eV": 4.65, "stable_charges": [1, 0], "transition_levels": [{"charges": "+1/0", "above_valence_band_eV": 4.64, "below_conduction_band_eV": 0.01, "kind": "shallow donor"}], "formation_energy_with_fermi_level_at_valence_band_top_eV": {"+1": -2.4, "0": 2.24, "-1": 6.9}, "formation_energy_with_fermi_level_in_mid_gap_eV": -0.07, "growth_for_these_energies": {"favours_the_defect": "most", "chemical_potentials_from_elements_at_0_K_eV": {"F": -4.93, "O": -3.25}, "in_equilibrium_with": ["solid La₂O₃ from the Materials Project", "solid BaF₂ from the Materials Project", "solid BaZn₁₃ from the Materials Project", "solid ZnO from the Materials Project"]}}, "ground_state": {"method": "r²SCAN", "program": "our DFT code", "energy_above_hull_meV_per_atom": 0, "magnetic_order": "none"}, "notes_on_the_results": {"notes": ["Aligned by the mean electrostatic potential, HSE06's valence-band top lies 0.75 eV below r²SCAN's, and its conduction-band bottom 0.29 eV above r²SCAN's, whose gap is 3.61 eV with the supercell's settings. Unless it is said below, a deep level stays put while those edges move, so its depth changes by that edge's shift.", "The level (+1/0) is shallow: no deeper state of its electron was found by a search that began in PBEsol, and a hydrogen-like model with a calculated band mass of 0.9 free-electron masses binds it by roughly 0.013 eV. No negative state was found to be stable in the gap (though −1 misses by under 0.01 eV).", "At a charge of +1, it has 4 La at 2.64 Å, 2 Ba at 2.95 Å and 8 O at 3.00 Å, where O had 4 La at 2.55 Å, 2 Ba at 2.90 Å and 8 O at 3.07 Å.", "At a charge of −1 it or the atoms near it can rearrange, but the best such structure that was found misses being stable by 0.00 eV where it comes nearest: it has 4 La at 2.53 to 2.78 Å, 8 O at 2.66 to 3.16 Å and 2 Ba at 2.78 to 3.16 Å, where O had 4 La at 2.55 Å, 2 Ba at 2.90 Å and 8 O at 3.07 Å, and lies 0.3 Å off the site, and one O atom has moved 0.7 Å towards the defect's site.", "Much of the conduction-band bottom lies on La, whose 4f levels r²SCAN misplaces, so the defect's levels are less sure than usual. At a charge of −1 the extra electrons spread widely from each of the search's usual starting structures that settled in PBEsol, whose conduction band lies too low. So four distorted starting structures were relaxed again at a k-point where that band lies 0.55 eV higher. The lowest structure that kept those electrons localised was relaxed in r²SCAN at the usual k-point, and kept them there too.", "F₂ and O₂ are taken as no richer than at 1000 K and 1 bar, and all else is at 0 K. With the Fermi level less than 2.40 eV above the valence-band top its energy is below zero, so it would form until it had pushed the Fermi level back.", "Only the nearest neighbours are listed, so longer bonds may be left out. HSE06 often makes so wide a gap too narrow, by a few tenths of an eV or, in the widest, by over 2 eV, so levels may lie further from one edge or both than is given, and one just inside the true gap may be missed. The edges' error also passes into the formation energies of charged states, and of those with a shallow or localised carrier."]}, "run_times": {"this_property": ["Our DFT code, r²SCAN single point (18 atoms, 32 k-points): 10 s on 4 vCPUs (AMD EPYC).", "Our DFT code, HSE06 single point with band energies (18 atoms, 16 k-points, bands at 1 k-point): 37 s on 16 vCPUs (AMD EPYC).", "Our DFT code, r²SCAN single point with band energies (18 atoms, 75 k-points, bands at 4 k-points): 11 s on 4 vCPUs (AMD EPYC).", "Our DFT code, r²SCAN DFPT Γ-point phonons, permittivity and Born charges with their ground state (18 atoms, 32 k-points, further k-points of its own for the field's response): 23 s on 16 vCPUs (AMD EPYC).", "pydefect, finite-size charge corrections, 13 runs: 2 to 3 s each on 4 vCPUs, summing to 32 s.", "Its runs, timed or not, include those on the perfect crystal, and any on an element, but not those behind its hull of competing phases."]}}